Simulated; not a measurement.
{"series": "Au adatoms on Ni(111), under strain", "what_changes": "the biaxial strain", "about": "These values are gathered from the members' own records, and the series may have further members that aren't given here. A pair of members is compared in the methods that have both. The methods disagree on it if two put it in opposite orders, each by more than any stated margin, and it's otherwise too close to tell if one is within that margin. Signs are counted likewise. A percentage is null where the mean size is within the margin. Agreement between methods doesn't show that they're right.", "quantities": [{"quantity": "barrier for hopping, in the easiest direction, in eV", "methods_and_checks": [{"for": ["3% of biaxial compression", "1.5% of biaxial compression", "1.5% of biaxial tension", "3% of biaxial tension"], "about": "Plane-wave PAW in the DFT code. Sites and paths were searched on a learned potential that was corrected to each member's first method, and were converged in every semilocal one, while any hybrid's values are single points. A barrier for hopping is the highest saddle on the lowest route that was found from the adatom's lowest site to a copy of it, less that site's energy. On flat faces, mostly of metals, r²SCAN+rVV10's barriers have a median error of 26% against 87 measurements, which misses our mark of 20%. No strained, capped, alloyed or partly covered metal was among them."}, {"for": ["no strain"], "about": "Plane-wave PAW in the DFT code. Sites and paths were searched on a learned potential that was corrected to each member's first method, and were converged in every semilocal one, while any hybrid's values are single points. A barrier for hopping is the highest saddle on the lowest route that was found from the adatom's lowest site to a copy of it, less that site's energy. On flat faces, mostly of metals, r²SCAN+rVV10's barriers have a median error of 26% against 87 measurements, which misses our mark of 20%."}], "members": [{"member": "3% of biaxial compression", "RPBE": 0.06, "r²SCAN+rVV10": 0.075}, {"member": "1.5% of biaxial compression", "RPBE": 0.069, "r²SCAN+rVV10": 0.087}, {"member": "no strain", "RPBE": 0.077, "r²SCAN+rVV10": 0.099}, {"member": "1.5% of biaxial tension", "RPBE": 0.084, "r²SCAN+rVV10": 0.111}, {"member": "3% of biaxial tension", "RPBE": 0.088, "r²SCAN+rVV10": 0.124}], "agreement": {"margin": 0.02, "r²SCAN+rVV10 against RPBE": {"on_each_member's_sign": {"agree": 5, "disagree": 0}, "on_each_pair's_order": {"agree": 2, "disagree": 0, "too_close_to_tell": 8}, "mean_difference": 0.0236, "mean_absolute_difference_as_percent_of_the_mean_size": 31.2, "mean_absolute_difference_in_changes_between_members_as_percent_of_their_mean_size": null}}}, {"quantity": "adsorption energy, in eV", "methods_and_checks": ["Plane-wave PAW in the DFT code. Sites and paths were searched on a learned potential that was corrected to each member's first method, and were converged in every semilocal one, while any hybrid's values are single points. An adsorption energy is from the clean slab and the free atom, and is negative where the atom binds. Against 26 measured adsorption energies of metal atoms, nearly all on metals, r²SCAN+rVV10's median error is 26% (0.53 eV; always guessing the measured median gives 15%), and it binds too strongly in 21. That misses our mark of 10%."], "members": [{"member": "3% of biaxial compression", "RPBE": -2.474, "r²SCAN+rVV10": -3.489}, {"member": "1.5% of biaxial compression", "RPBE": -2.511, "r²SCAN+rVV10": -3.539}, {"member": "no strain", "RPBE": -2.543, "r²SCAN+rVV10": -3.591}, {"member": "1.5% of biaxial tension", "RPBE": -2.576, "r²SCAN+rVV10": -3.629}, {"member": "3% of biaxial tension", "RPBE": -2.608, "r²SCAN+rVV10": -3.647}], "agreement": {"margin": 0.02, "r²SCAN+rVV10 against RPBE": {"on_each_member's_sign": {"agree": 5, "disagree": 0}, "on_each_pair's_order": {"agree": 9, "disagree": 0, "too_close_to_tell": 1}, "mean_difference": -1.04, "mean_absolute_difference_as_percent_of_the_mean_size": 40.8, "mean_absolute_difference_in_changes_between_members_as_percent_of_their_mean_size": 28.8}}}]}